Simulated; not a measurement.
{"material": "amorphous La₃₄Nb₃₃Ti₃₃ oxide", "family": "optical oxide films and glasses", "design": {"base": "Ti", "second": "Nb", "second_percent": 33, "third": "La", "third_percent": 34, "fourth": null, "fourth_percent": 0}, "nominal_atomic_percent": {"La": 11.35, "Nb": 11.02, "O": 66.61, "Ti": 11.02}, "method": "One cell of this glass, which learned potentials quenched from the melt and DFT then relaxed. One cell's values scatter about the glass's. Springs kept the hot anions from pairing. So fast a quench leaves more disorder than a real glass has, and the composition may really crystallise or unmix. VASP then calculated the cells in r²SCAN+rVV10 at one k-point, without spin. A cell counts as relaxed if no force is over 0.15 eV/Å. A learned potential proposes how the ions follow a strain or a field, and directions in which it slides are pinned. That can leave one cell's modulus a fifth too high. The moduli are Voigt's averages, an upper bound. Neighbours are counted within 1.32 times the cation's usual distance to its three nearest anions, and their means are over the cations. The mean bond length averages each kind of bond's median. The formation energy is from the elements' crystals and molecules, whose runs had their own cutoff and k-meshes, with no correction. The electrons' responses are plain r²SCAN's. The spectrum is of independent electrons on a finer mesh, with the empty bands raised by HSE06's shift. Tauc's line is fitted where α is 30,000 to 200,000 per cm, and no gap is given where it ends well below the cells' lowest transitions. The index is at 633 nm, from ε∞ in a finite field, with that spectrum's dispersion.", "check_against_measurements": {"summary": "Against measurements on dense films and bulk glasses of oxides and oxynitrides, this method's mean error, and its root-mean-square error in a change, were: density 1% low and 5% (45 cases); Young's modulus 18% low and 21% (29 cases); index 1% high and 3% (34 cases); dielectric constant κ 3% low and 37% (76 cases); Tauc gap 13% low and 23% (31 cases, and 1 with no value). Over amorphous materials of all sorts, they were 1% high and 2% for 50 bond lengths, and 1% high and 13% for 53 coordination numbers. No formation energy or thermal conductivity was compared.", "properties": {"density": {"bar": "met", "least_change_taken_as_resolved": "12%"}, "Young's modulus": {"bar": "missed, with an error in a change of 21% (23% among films), against a bar of 11% and 64% for predicting no change", "least_change_taken_as_resolved": "26%"}, "refractive index": {"bar": "missed, with an error in a change of 4.1% among films, against a bar of 3.5% and 19% for predicting no change", "least_change_taken_as_resolved": "7%"}, "dielectric constant κ": {"bar": "missed, with an error in a change of 37% (45% among films), against a bar of 15% and 90% for predicting no change", "least_change_taken_as_resolved": "57%"}, "Tauc gap": {"bar": "missed, with an error in a change of 23%, against a bar of 9% and 39% for predicting no change", "least_change_taken_as_resolved": "26%"}, "mean bond length": {"bar": "missed, with an error in a change of 2.7% among films, against a bar of 2% and 22% for predicting no change", "least_change_taken_as_resolved": "4%"}, "mean coordination number": {"bar": "missed, with an error in a change of 13% (15% among films), against a bar of 10% and 69% for predicting no change", "least_change_taken_as_resolved": "17%"}}}, "known_limit": "In the comparison with measurements, five of nine films with much La or Zr had a calculated κ of 1.6 to 1.8 times the measured one, though two of LaLuO₃ had a third too little. So a rise in κ that comes from adding either may not be real.", "atoms_in_the_cell": {"La": 11, "Nb": 11, "O": 66, "Ti": 11}, "density_g_per_cm3": 4.878, "youngs_modulus_gpa": 81.32, "mean_coordination": 6.121, "mean_bond_length_angstrom": 2.163, "formation_energy_ev_per_atom": -3.345, "bulk_modulus_gpa": 84.203, "shear_modulus_gpa": 30.365, "failures": [], "structure_from_the_learned_potential": {"cubic_cell_side_angstrom": 11.228, "positions_angstrom": {"La": [[7.912, 6.779, 9.211], [4.959, 10.078, 10.144], [4.988, 4.156, 4.994], [2.08, 7.089, 2.066], [2.783, 2.345, 10.877], [8.366, 10.778, 0.992], [2.433, 10.175, 4.794], [6.419, 2.619, 10.194], [1.043, 5.779, 9.426], [9.013, 3.548, 3.605], [10.755, 8.539, 6.379]], "Nb": [[10.811, 1.056, 6.795], [10.709, 10.965, 3.369], [4.352, 5.692, 10.653], [1.73, 2.73, 3.608], [2.119, 6.22, 5.399], [7.901, 11.033, 4.478], [9.449, 4.104, 11.011], [6.117, 7.667, 1.067], [7.892, 6.16, 5.925], [5.456, 1.672, 2.675], [8.025, 10.721, 8.748]], "O": [[8.73, 7.932, 5.306], [0.113, 7.888, 8.614], [0.914, 6.318, 4.053], [1.305, 5.229, 6.866], [0.07, 3.39, 3.452], [4.667, 8.692, 7.886], [2.535, 3.989, 4.846], [8.779, 1.109, 7.716], [3.56, 6.313, 4.01], [9.039, 2.179, 0.085], [0.684, 10.794, 6.503], [2.088, 9.484, 2.178], [9.676, 2.562, 5.882], [3.921, 2.719, 6.739], [4.378, 1.207, 9.172], [7.523, 4.192, 5.901], [8.627, 5.837, 4.025], [0.471, 6.93, 0.4], [9.611, 11.136, 5.387], [4.561, 8.859, 5.028], [4.466, 7.865, 2.247], [3.976, 1.727, 3.784], [8.773, 9.765, 3.267], [9.932, 5.826, 10.191], [6.258, 11.012, 7.745], [3.156, 11.163, 0.164], [9.648, 11.048, 10.167], [10.806, 10.543, 1.599], [9.519, 4.925, 1.435], [5.46, 5.725, 0.932], [3.974, 5.724, 6.539], [4.483, 3.838, 10.323], [7.166, 1.52, 5.236], [1.955, 7.995, 5.952], [2.641, 5.531, 0.175], [0.76, 1.074, 0.186], [11.077, 3.407, 10.303], [2.087, 3.495, 8.732], [4.885, 7.775, 10.78], [6.84, 7.865, 2.971], [1.034, 2.218, 6.257], [4.127, 11.122, 6.389], [9.183, 6.132, 7.229], [3.274, 6.527, 9.039], [9.629, 9.763, 8.07], [5.113, 1.776, 0.882], [10.002, 7.591, 2.368], [7.267, 9.101, 9.183], [2.379, 3.036, 1.963], [6.404, 3.188, 3.095], [0.197, 9.471, 4.229], [7.786, 7.014, 0.494], [6.388, 9.534, 0.711], [7.882, 4.348, 10.012], [6.088, 6.143, 4.693], [7.093, 0.317, 10.234], [9.222, 1.046, 3.096], [6.929, 9.909, 5.509], [1.076, 9.605, 10.509], [9.594, 8.487, 10.834], [0.029, 1.273, 8.608], [1.107, 0.778, 3.686], [6.633, 0.197, 2.924], [6.42, 2.472, 7.785], [6.633, 6.981, 7.064], [5.696, 5.826, 9.082]], "Ti": [[1.579, 10.51, 0.754], [4.673, 6.743, 7.862], [4.916, 1.358, 7.507], [10.644, 1.468, 10.339], [5.082, 7.47, 3.94], [8.609, 7.657, 3.493], [10.73, 9.234, 9.654], [2.169, 3.49, 6.985], [7.941, 2.433, 6.576], [5.317, 9.752, 6.566], [9.955, 6.937, 0.67]]}}, "structure_relaxed_by_dft": {"cubic_cell_side_angstrom": 11.204, "positions_angstrom": {"La": [[7.882, 6.74, 9.207], [4.946, 10.095, 10.113], [5.021, 4.195, 5.039], [2.007, 7.101, 2.105], [2.78, 2.345, 10.849], [8.333, 10.845, 0.988], [2.482, 10.283, 4.731], [6.404, 2.618, 10.164], [1.038, 5.741, 9.399], [9.056, 3.506, 3.606], [10.757, 8.537, 6.329]], "Nb": [[10.793, 1.021, 6.774], [10.665, 10.892, 3.344], [4.328, 5.696, 10.686], [1.784, 2.689, 3.6], [2.125, 6.223, 5.42], [7.864, 10.986, 4.45], [9.433, 4.097, 11.014], [6.104, 7.689, 1.078], [7.884, 6.184, 5.902], [5.251, 1.525, 2.668], [8.035, 10.72, 8.707]], "O": [[8.726, 7.903, 5.239], [0.078, 7.85, 8.575], [0.876, 6.293, 4.104], [1.318, 5.194, 6.873], [0.127, 3.364, 3.379], [4.67, 8.691, 7.914], [2.57, 3.953, 4.829], [8.784, 1.142, 7.7], [3.539, 6.329, 4.017], [8.994, 2.173, 0.072], [0.733, 10.783, 6.44], [2.072, 9.489, 2.14], [9.689, 2.542, 5.846], [3.924, 2.725, 6.723], [4.379, 1.231, 9.165], [7.536, 4.197, 5.86], [8.572, 5.807, 3.974], [0.506, 7.0, 0.347], [9.604, 11.086, 5.348], [4.548, 8.881, 5.018], [4.425, 7.894, 2.238], [3.725, 1.304, 3.755], [8.746, 9.72, 3.232], [9.913, 5.827, 10.202], [6.251, 11.008, 7.733], [3.138, 11.155, 0.145], [9.625, 11.042, 10.138], [10.765, 10.5, 1.559], [9.508, 4.848, 1.481], [5.452, 5.75, 0.983], [3.957, 5.742, 6.562], [4.484, 3.843, 10.353], [7.195, 1.493, 5.241], [1.956, 7.986, 5.969], [2.619, 5.497, 0.223], [0.752, 1.096, 0.207], [11.056, 3.402, 10.273], [2.088, 3.47, 8.73], [4.902, 7.772, 10.742], [6.797, 7.882, 2.98], [1.046, 2.202, 6.233], [4.12, 11.109, 6.417], [9.172, 6.133, 7.213], [3.247, 6.524, 9.067], [9.702, 9.855, 8.004], [5.121, 1.663, 0.843], [10.049, 7.541, 2.361], [7.328, 9.074, 9.098], [2.544, 3.008, 1.999], [6.111, 3.059, 3.179], [0.226, 9.42, 4.182], [7.803, 7.037, 0.564], [6.389, 9.548, 0.708], [7.85, 4.366, 10.043], [6.078, 6.178, 4.704], [7.088, 0.323, 10.177], [9.149, 1.024, 3.063], [6.939, 9.867, 5.539], [1.105, 9.622, 10.423], [9.58, 8.503, 10.775], [0.052, 1.262, 8.585], [1.018, 0.784, 3.648], [6.542, 0.166, 2.959], [6.415, 2.483, 7.754], [6.618, 6.956, 7.075], [5.668, 5.797, 9.093]], "Ti": [[1.555, 10.509, 0.72], [4.654, 6.747, 7.895], [4.91, 1.363, 7.493], [10.623, 1.476, 10.306], [5.048, 7.491, 3.926], [8.596, 7.596, 3.42], [10.737, 9.232, 9.588], [2.167, 3.46, 6.977], [7.943, 2.447, 6.56], [5.31, 9.736, 6.574], [9.96, 6.989, 0.625]]}}, "run_times": ["melt and quench on the learned potential PET-MAD-S 1.6 (with VASP's single points, to correct its pressure), 6 runs (98 to 99 atoms): 7,803 to 8,325 s each on 4 vCPUs (AMD EPYC).", "r²SCAN+rVV10 relaxation in VASP, 6 runs (98 to 99 atoms): 557 to 2,413 s each on 16 vCPUs (AMD EPYC, Intel Xeon).", "r²SCAN response to a field in VASP, 4 runs (99 atoms): 2,609 to 4,081 s each on 16 vCPUs (AMD EPYC, Intel Xeon).", "r²SCAN+rVV10 force constants in VASP, 4 runs (99 atoms): 1,014 to 1,453 s each on 16 vCPUs (AMD EPYC).", "r²SCAN+rVV10 elastic constants in VASP, 6 runs (98 to 99 atoms): 1,638 to 3,488 s each on 16 vCPUs (AMD EPYC, Intel Xeon).", "HSE06 levels in VASP, 4 runs (99 atoms): 336 to 508 s each on 16 vCPUs (AMD EPYC, Intel Xeon).", "r²SCAN optical spectrum in VASP, 4 runs (99 atoms): 739 to 1,395 s each on 16 vCPUs (AMD EPYC, Intel Xeon)."]}